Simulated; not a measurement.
{"material": "amorphous Si₆₂C₃₈ at 2.555 g/cm³", "family": "covalent amorphous films", "design": {"base": "C", "second": "Si", "second_percent": 62, "third": null, "third_percent": 0, "fourth": null, "fourth_percent": 0, "packing": 102}, "nominal_atomic_percent": {"C": 38.0, "Si": 62.0}, "method": "One cell of this glass, which learned potentials quenched from the melt and DFT then relaxed. One cell's values scatter about the glass's. Springs hindered gas molecules from forming while it was hot, and where there is Si they also hinder any O from bonding to C or H. The density is an input. So fast a quench leaves far more dangling bonds than a real film has, and the composition may really crystallise or unmix. VASP then calculated the cells in r²SCAN+rVV10 at one k-point, without spin. A cell counts as relaxed if no force is over 0.15 eV/Å. A learned potential proposes how the ions follow a strain or a field, and directions in which it slides are pinned. That can leave one cell's modulus a fifth too high. The moduli are Voigt's averages, an upper bound. Neighbours are counted within 0.4 Å of the sum of their covalent radii but not across four-membered rings, and their means are over the atoms other than hydrogen. The mean bond length averages each kind of bond's median, and leaves out bonds to hydrogen. The formation energy is from the elements' crystals and molecules, whose runs had their own cutoff and k-meshes, with no correction. The electrons' responses are plain r²SCAN's. The spectrum is of independent electrons on a finer mesh, with the empty bands raised by HSE06's shift. The index is at 633 nm, from ε∞ in a finite field, with that spectrum's dispersion. A defect's absorption can pull a cell's index below √ε∞.", "check_against_measurements": {"summary": "Against measurements on deposited films, at their measured densities, this method's mean error, and its root-mean-square error in a change, were: Young's modulus 15% high and 31% (9 cases, and 4 with no value); index 31% high and 76% (10 cases, and 7 with no value); dielectric constant κ 4% low and 23% (13 cases, and 1 with no value). Over amorphous materials of all sorts, they were 1% high and 2% for 50 bond lengths, and 1% high and 13% for 53 coordination numbers. The index did no better than predicting no change. No formation energy or thermal conductivity was compared.", "properties": {"Young's modulus": {"bar": "missed, with an error in a change of 31%, against a bar of 22% and 143% for predicting no change", "least_change_taken_as_resolved": "37%"}, "dielectric constant κ": {"bar": "missed, with an error in a change of 23%, against a bar of 15% and 40% for predicting no change", "least_change_taken_as_resolved": "27%"}, "mean bond length": {"bar": "missed, with an error in a change of 2.7% among films, against a bar of 2% and 22% for predicting no change", "least_change_taken_as_resolved": "4%"}, "mean coordination number": {"bar": "missed, with an error in a change of 13% (15% among films), against a bar of 10% and 69% for predicting no change", "least_change_taken_as_resolved": "17%"}}, "failed": {"refractive index": "an error in a change of 76%, against a bar of 3.5% and 18% for predicting no change"}}, "atoms_in_the_cell": {"C": 38, "Si": 62}, "density_g_per_cm3": 2.555, "youngs_modulus_gpa": 183.672, "mean_coordination": 3.9, "mean_bond_length_angstrom": 2.051, "formation_energy_ev_per_atom": 0.259, "pressure_gpa": -8.89, "bulk_modulus_gpa": 84.513, "shear_modulus_gpa": 80.715, "failures": [], "structure_from_the_learned_potential": {"cubic_cell_side_angstrom": 11.262, "positions_angstrom": {"C": [[4.987, 5.235, 9.942], [2.255, 7.802, 2.812], [5.055, 5.654, 7.021], [2.273, 6.018, 8.688], [7.923, 1.74, 0.507], [10.299, 11.112, 10.287], [0.54, 7.886, 6.679], [3.118, 3.237, 7.964], [1.12, 10.931, 3.153], [3.483, 7.891, 10.905], [9.239, 7.396, 11.112], [0.885, 10.447, 7.91], [1.104, 1.548, 5.816], [6.896, 10.0, 0.852], [0.69, 8.463, 9.692], [3.629, 7.01, 5.143], [9.029, 9.224, 8.001], [0.656, 4.55, 6.46], [0.3, 2.254, 8.663], [6.198, 5.976, 3.942], [3.5, 8.558, 7.918], [6.407, 6.952, 0.801], [2.191, 10.965, 11.004], [6.359, 8.37, 9.626], [7.789, 6.211, 8.462], [2.966, 10.071, 5.388], [10.781, 5.382, 8.942], [6.934, 0.087, 9.358], [4.01, 5.659, 1.69], [8.094, 4.601, 10.652], [9.521, 0.659, 7.386], [3.863, 1.268, 4.4], [6.382, 8.211, 6.474], [1.033, 6.114, 0.406], [5.081, 8.709, 3.015], [9.403, 11.193, 2.297], [10.971, 8.801, 1.443], [10.071, 10.011, 5.082]], "Si": [[3.619, 3.237, 4.539], [5.439, 6.88, 2.439], [10.754, 3.791, 7.811], [2.045, 3.21, 6.316], [10.963, 8.871, 8.045], [9.167, 1.676, 1.734], [10.466, 1.813, 10.137], [7.679, 4.874, 3.275], [4.739, 5.418, 5.111], [4.858, 1.894, 0.724], [7.167, 5.165, 0.941], [9.137, 5.925, 9.786], [10.815, 2.223, 4.808], [7.41, 8.33, 11.244], [5.081, 9.971, 1.62], [1.873, 2.939, 9.412], [3.539, 8.543, 4.07], [0.85, 8.991, 2.939], [10.482, 10.571, 0.863], [6.794, 0.436, 11.261], [6.53, 1.869, 8.692], [6.76, 4.95, 9.395], [2.154, 0.345, 4.612], [9.208, 2.379, 6.647], [2.86, 4.562, 2.737], [3.124, 1.265, 10.46], [0.821, 10.355, 9.788], [2.686, 6.923, 1.11], [2.117, 6.34, 4.113], [4.157, 1.614, 8.214], [4.928, 0.766, 2.882], [8.233, 2.768, 10.326], [0.795, 6.131, 7.479], [4.968, 4.435, 0.498], [5.202, 7.092, 10.544], [11.158, 7.681, 11.211], [4.375, 0.152, 6.008], [10.955, 8.422, 4.985], [8.926, 10.399, 6.43], [0.709, 4.715, 1.753], [8.875, 10.918, 8.945], [3.705, 9.78, 11.054], [6.33, 9.995, 3.781], [10.547, 0.001, 3.806], [6.96, 5.284, 6.984], [0.214, 0.826, 7.37], [4.567, 7.488, 6.772], [8.087, 9.884, 2.314], [0.05, 2.507, 1.033], [6.499, 10.097, 6.044], [5.462, 9.977, 9.342], [2.132, 9.327, 6.924], [2.509, 7.754, 9.294], [6.976, 2.927, 6.57], [3.859, 4.973, 8.352], [7.281, 6.873, 5.237], [0.064, 4.875, 4.618], [7.447, 8.019, 8.115], [9.388, 7.829, 1.86], [1.18, 0.362, 1.36], [9.471, 6.524, 4.054], [1.146, 5.17, 9.985]]}}, "structure_relaxed_by_dft": {"cubic_cell_side_angstrom": 11.262, "positions_angstrom": {"C": [[4.987, 5.204, 9.95], [2.267, 7.789, 2.833], [5.078, 5.637, 7.019], [2.305, 6.035, 8.689], [7.946, 1.682, 0.389], [10.277, 11.104, 10.284], [0.607, 7.904, 6.7], [3.104, 3.244, 7.962], [1.122, 10.931, 3.153], [3.472, 7.863, 10.943], [9.227, 7.409, 11.116], [0.903, 10.455, 7.924], [1.114, 1.544, 5.815], [6.867, 9.998, 0.824], [0.705, 8.465, 9.713], [3.628, 7.046, 5.203], [9.033, 9.203, 7.992], [0.664, 4.567, 6.461], [0.293, 2.261, 8.66], [6.174, 5.984, 3.951], [3.62, 8.649, 8.001], [6.415, 6.934, 0.81], [2.176, 10.977, 11.016], [6.304, 8.327, 9.612], [7.823, 6.211, 8.453], [2.978, 10.067, 5.399], [10.808, 5.394, 8.943], [6.874, 0.054, 9.276], [4.014, 5.639, 1.699], [8.098, 4.592, 10.656], [9.525, 0.662, 7.394], [3.881, 1.268, 4.417], [6.402, 8.21, 6.475], [1.013, 6.117, 0.429], [5.071, 8.733, 3.02], [9.388, 11.191, 2.297], [10.968, 8.816, 1.463], [10.094, 10.022, 5.095]], "Si": [[3.635, 3.234, 4.569], [5.435, 6.893, 2.443], [10.745, 3.802, 7.803], [2.045, 3.212, 6.319], [10.979, 8.869, 8.059], [9.107, 1.649, 1.685], [10.425, 1.806, 10.098], [7.64, 4.835, 3.363], [4.72, 5.438, 5.105], [4.856, 1.871, 0.722], [7.172, 5.13, 0.972], [9.165, 5.92, 9.785], [10.812, 2.214, 4.829], [7.365, 8.339, 11.229], [5.036, 9.994, 1.615], [1.867, 2.942, 9.418], [3.549, 8.56, 4.092], [0.858, 8.984, 2.959], [10.481, 10.585, 0.869], [6.751, 0.401, 11.182], [6.529, 1.837, 8.572], [6.774, 5.078, 9.454], [2.152, 0.343, 4.614], [9.2, 2.385, 6.651], [2.884, 4.579, 2.806], [3.136, 1.262, 10.444], [0.812, 10.36, 9.791], [2.687, 6.912, 1.14], [2.126, 6.359, 4.157], [4.151, 1.621, 8.199], [4.982, 0.764, 2.894], [8.216, 2.768, 10.231], [0.818, 6.141, 7.498], [4.973, 4.401, 0.507], [5.183, 7.065, 10.568], [11.151, 7.7, 11.228], [4.375, 0.137, 6.025], [10.998, 8.452, 5.015], [8.941, 10.406, 6.429], [0.778, 4.643, 1.695], [8.863, 10.892, 8.931], [3.677, 9.766, 11.069], [6.348, 10.012, 3.773], [10.541, 0.003, 3.803], [6.986, 5.239, 6.963], [0.213, 0.827, 7.372], [4.6, 7.486, 6.8], [8.058, 9.892, 2.297], [11.246, 2.488, 1.01], [6.524, 10.1, 6.032], [5.245, 9.834, 9.232], [2.158, 9.339, 6.952], [2.529, 7.762, 9.321], [6.999, 2.924, 6.392], [3.876, 4.97, 8.341], [7.283, 6.873, 5.239], [0.116, 4.986, 4.622], [7.446, 8.013, 8.121], [9.364, 7.845, 1.871], [1.181, 0.375, 1.366], [9.455, 6.595, 4.112], [1.154, 5.196, 9.988]]}}, "run_times": ["melt and quenches on learned NEPs in LAMMPS, and an anneal on PET-MAD-S 1.6, 6 runs (100 atoms): 3,503 to 5,813 s each on 4 vCPUs (AMD EPYC).", "r²SCAN+rVV10 relaxation in VASP, 5 runs (100 atoms): 344 to 626 s each on 16 vCPUs (AMD EPYC).", "r²SCAN response to a field in VASP, 2 runs (100 atoms): 1,847 to 2,419 s each on 16 vCPUs (AMD EPYC).", "r²SCAN+rVV10 force constants in VASP, 2 runs (100 atoms): 362 to 799 s each on 16 vCPUs (AMD EPYC).", "r²SCAN+rVV10 elastic constants in VASP, 5 runs (100 atoms): 761 to 1,485 s each on 16 vCPUs (AMD EPYC).", "HSE06 levels in VASP, 3 runs (100 atoms): 82 to 323 s each on 16 vCPUs (AMD EPYC, Intel Xeon).", "r²SCAN optical spectrum in VASP, 3 runs (100 atoms): 497 to 829 s each on 16 vCPUs (AMD EPYC).", "r²SCAN response to a field in VASP, with no result: 63 s on 16 vCPUs (AMD EPYC)."]}